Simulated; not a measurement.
{"fragment": "Al(CH3CH(CH2)CH3)2F", "formula": "AlC8H18F", "abbreviations": {"CH3CH(CH2)CH3": "isobutyl, C4H9"}, "face": "NiAl(110)", "about": "Part of a network of reactions for the thermal atomic layer deposition of NiAl on itself. The slab was cut from the crystal at rev-vdW-DF2's lattice (a = 2.881 Å), and is 6.2 Å thick, with its lowest 50% of atoms held and Al and Ni outermost. In rev-vdW-DF2 it had the lowest surface energy of 8 endings of 5 low-index faces that aren't polar, each in its smallest cell, at chemical potentials midway between those of the film's equilibria with its two neighbouring solids. In rev-vdW-DF2's tests of this slab with Cl, CO and an adatom, a finer k-mesh than the energies' moved an energy of adsorption by up to 0.02 eV (1.2%), a wider cell (where the site was the same) by 0.01 eV (1.1%), and more held layers by 0.04 eV (2.9%), where the percentages are of those energies' mean size.", "method": "Plane-wave PAW DFT. rev-vdW-DF2 made the structures and vibrations, from starts that learned potentials proposed, and r²SCAN+rVV10, optB88-vdW and RPBE are single points on those structures. optB88-vdW is close kin to rev-vdW-DF2, so their agreement shows little, and RPBE has no dispersion, so it binds large fragments too weakly. A star marks what is adsorbed. Each fragment is alone in its cell on a clean face, where a film that grows is crowded and rough. Energies are electronic, with no zero-point energy unless they say so. The slab is Al56Ni56, with its lowest 56 atoms held, in a cell of 1.64 nm² by 25 Å, with a dipole correction. Its k-mesh is 2×2 shifted for structures and 3×3 for energies, which are extrapolated from a Gaussian smearing of 0.2 eV. Each energy had a search for lower electronic states. rev-vdW-DF2's also tested for a magnet, and the other methods have spin only where it found one. Free molecules and solids were relaxed in rev-vdW-DF2 too, in cells and meshes of their own, and each method has one cutoff for them and the slab. Atoms count as bonded within 1.22 times the sum of their covalent radii plus 0.1 Å, and hollows of different stacking aren't told apart. Wavenumbers are with the slab held still, so by the reduced mass the stretch of a bond to one of its atoms is too low, by up to about half where that atom is much the lighter.", "search": "The learned potential PET-MAD relaxed 112 starts, which were made by docking it at random sites. It then tried 96 changes to the lowest. Another learned potential relaxed 144 more starts. DFT relaxed 4 of the proposed structures.", "known_errors": ["Against 9 binding energies of H, O and small molecules on Ru, Rh and Ir, derived from measurements, the mean absolute error was 0.33 eV (29% of the mean size) in rev-vdW-DF2, 0.49 (43%) in r²SCAN+rVV10, 0.33 (29%) in optB88-vdW and 0.29 (25%) in RPBE. In rev-vdW-DF2, all of them were too strong. RPBE's error is mostly that of NH₃ and two alkanes, which it binds too weakly or not at all. In rev-vdW-DF2, 7 differences between them of over 0.2 eV (0.61 on average) were 25% off, and 100% had the right sign. So rev-vdW-DF2 missed our pass mark (0.2 eV and 25%, with differences under 50% off and 85% right in sign). Trends between faces are barely tested. No measured case had a halogen, a precursor or a large ligand, or was on Mo or a compound.", "In all 26 whole reactions that were checked against tabulated enthalpies (of metal halides, carbonyls and RuO₄), all four methods put the way from the gaseous precursor to the film too far uphill, by a mean 1.6 to 1.9 eV a molecule (47% to 57% of the mean size). Their spread doesn't show this error, and how it's shared among the steps is unknown.", "A random 75 early fragments were searched again, about three times as hard and from another seed. In rev-vdW-DF2 that found a state over 0.1 eV lower (3% of a mean formation energy) in 6 of them, by at most 0.8 eV. The larger ones among them had had about 50 to 65 starts on PET-MAD, where later ones have 112."], "adsorption_energy_eV": {"reaction": "Al(CH3CH(CH2)CH3)2F(g) → Al(CH3CH(CH2)CH3)2F*", "rev-vdW-DF2": -1.73, "r²SCAN+rVV10": -1.92, "optB88-vdW": -1.87, "RPBE": -0.17, "range": "1.75 eV, 123% of their mean size (0.19 eV without RPBE)", "signs": "agree"}, "formation_energy_eV": {"reaction": "Al(solid) + 8 CH4(g) + HF(g) → Al(CH3CH(CH2)CH3)2F* + 7.5 H2(g)", "rev-vdW-DF2": 2.06, "r²SCAN+rVV10": 2.5, "optB88-vdW": 1.66, "RPBE": 4.87, "range": "3.21 eV, 116% of their mean size (0.84 eV without RPBE)", "signs": "agree"}, "desorption": {"about": "Whole, by detailed balance with an ideal gas, assuming that every collision sticks with no barrier, on 15 sites a nm². It may react sooner. The adsorbate's atoms vibrate harmonically on a rigid slab, with imaginary modes and those under 50 cm⁻¹ raised to that, which understates the entropy of what is loosely bound.", "°C": [200, 300, 400], "rev-vdW-DF2_zero_point_change_on_adsorbing_eV": -0.04, "free_energy_of_adsorption_at_10_Pa_eV": {"rev-vdW-DF2": [-0.3, 0.0, 0.29], "r²SCAN+rVV10": [-0.49, -0.19, 0.1], "optB88-vdW": [-0.44, -0.15, 0.15]}, "log10_rate_constant_per_s": {"rev-vdW-DF2": [0.6, 3.7, 5.9], "r²SCAN+rVV10": [-1.4, 2.1, 4.5], "optB88-vdW": [-0.9, 2.5, 4.8], "range": [2.0, 1.6, 1.4]}, "unbound_at_this_structure_or_too_weakly_bound_for_a_rate_in": ["RPBE"]}, "in_rev-vdW-DF2": {"bonded": "Al to 1 Al and 1 Ni; F to 1 Al", "bonds_to_the_slab_Å": {"Al1–Ni(s)": [2.53], "Al1–Al(s)": [2.98], "F28–Al(s)": [1.86]}, "own_bonds_Å": {"Al1–C2": 2.0, "C2–C5": 1.53, "C5–C7": 1.53, "C5–C11": 1.53, "Al1–C15": 1.99, "C15–C18": 1.54, "C18–C20": 1.53, "C18–C24": 1.53, "Al1–F28": 1.87}, "bader_charge_e": -0.29, "bader_charges_e": {"Al1": 2.17, "C2": -0.65, "C5": 0.07, "C7": 0.02, "C11": 0.01, "C15": -0.67, "C18": 0.07, "C20": 0.02, "C24": 0.01, "F28": -0.96}, "work_function_eV": {"clean": 4.87, "with_it": 4.75}, "d_band_centre_of_the_bonded_atoms_when_clean_eV": -1.54, "largest_move_of_a_slab_atom_Å": 0.19, "wavenumbers_cm-1": "34 39 43 47 62 71 87 101 116 132 157 182 196 222 226 237 256 265 305 344 354 373 386 410 424 440 582 593 641 662 797 802 888 895 931 935 936 938 973 991 1036 1046 1133 1136 1153 1157 1175 1178 1264 1275 1286 1295 1343 1344 1362 1363 1380 1387 1420 1429 1431 1434 1441 1444 1447 1454 2567 2686 2861 2872 2900 2904 2907 2910 2916 2928 2963 2971 2979 2979 2983 2986 2988 3014", "poses_and_their_eV_above_it_on_the_structures_mesh": [["Al to 1 Al and 1 Ni; F to 1 Al", 0.0], ["Al to 1 Al and 1 Ni; F to 1 Al", 0.07], ["Al to 2 Al and 1 Ni; F to 1 Al", 0.11]], "structure_Å": "Al1 0.00 0.00 2.32; C2 -0.98 -1.50 3.20; H3 -0.71 -1.43 4.27; H4 -0.57 -2.47 2.86; C5 -2.50 -1.52 3.07; H6 -2.75 -1.56 1.97; C7 -3.15 -2.76 3.69; H8 -2.98 -2.78 4.78; H9 -2.71 -3.68 3.27; H10 -4.23 -2.78 3.51; C11 -3.14 -0.23 3.61; H12 -2.75 0.66 3.09; H13 -4.23 -0.24 3.49; H14 -2.92 -0.11 4.68; C15 0.21 1.71 3.31; H16 -0.05 1.51 4.37; H17 -0.58 2.42 2.97; C18 1.58 2.39 3.24; H19 1.94 2.33 2.18; C20 2.63 1.68 4.10; H21 3.62 2.14 3.99; H22 2.35 1.74 5.17; H23 2.72 0.61 3.84; C24 1.52 3.88 3.61; H25 1.18 4.00 4.65; H26 0.81 4.42 2.96; H27 2.50 4.36 3.51; F28 1.72 -0.67 2.03; Al(s) 1.94 -0.76 0.19; Ni(s) -0.44 0.11 -0.18"}, "run_times": ["a search for a fragment's poses with the learned potential PET-MAD (140 atoms): 923 s on 16 vCPUs (AMD EPYC).", "relaxations with a learned potential, and not DFT (140 atoms): 36 s on one shared H100.", "rev-vdW-DF2 relaxation of a slab, 5 runs (112 to 140 atoms): 39 to 1,023 s each on 16 vCPUs (AMD EPYC, Intel Xeon).", "rev-vdW-DF2 single point on a slab, with a search for lower electronic states, 3 runs (112 to 140 atoms): 30 to 3,375 s each on 16 vCPUs (AMD EPYC, Intel Xeon).", "r²SCAN+rVV10 single point on a slab, with a search for lower electronic states, 2 runs (112 to 140 atoms): 181 to 1,811 s each on 16 vCPUs (AMD EPYC, Intel Xeon).", "optB88-vdW single point on a slab, with a search for lower electronic states, 2 runs (112 to 140 atoms): 49 to 340 s each on 16 vCPUs (AMD EPYC, Intel Xeon).", "RPBE single point on a slab, with a search for lower electronic states, 2 runs (112 to 140 atoms): 39 to 243 s each on 16 vCPUs (AMD EPYC, Intel Xeon).", "rev-vdW-DF2 force constants of an adsorbate by finite differences in the DFT code, 5 runs (140 atoms): 905 to 3,276 s each on 16 vCPUs (AMD EPYC, Intel Xeon)."]}